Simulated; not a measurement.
{"formula": "CdGaSbS", "space_group": "R3m", "property": "barrier to an atom's migration", "of": {"atom": "S", "mechanism": "interstitial", "path": "the easiest that leads in all three directions"}, "method": {"name": "r²SCAN+rVV10 in a supercell, on paths from nudged elastic bands in the learned potential PET-MAD", "program": "The DFT code, with UPET 0.3.1 and ASE 3.30 for the paths", "known_error": "For insulators' own interstitials we have compared only four barriers with measurements, and plain r²SCAN was 0.2 to 0.4 eV too low for F in three fluorites, and 0.06 for Ag in AgBr."}, "notes": ["The barrier is the least energy, above the lowest form of one isolated interstitial, at which the hops that were found join into one network in three directions. The energy to make the interstitial, its binding to other defects, and zero-point motion are left out.", "The supercell has 64 atoms and repeats every 12.0 Å, with the crystal's lattice held. The supercell is neutral, but its interstitial may pass charge to the crystal's bands, and a real one may be charged.", "The potential's own figures, the hops' lengths and the size corrections come from structures that the learned potential PET-MAD relaxed and DFT didn't. The potential was trained on r²SCAN.", "Each energy has its own size correction, for the strain between the defect and its periodic copies, which the potential finds in a cell of 256 atoms.", "For such a defect a potential can be much farther from DFT than for a simple ion in a salt.", "The search follows a limited number of forms and hops, and can miss a lower path.", "Fixed settings of the search for hops, unless a run says otherwise: BFGS relaxes the defect's forms to 0.015 eV/Å or for 150 steps, whichever comes first. Each hop is first relaxed halfway along, in up to 5 of the roomiest ways past the atoms in between. Only hops that may bear on a barrier, and a few more, get a band, by one of those ways. Another way gets one only if its middle lies below that band's top, so a lower way can be missed. A band starts with 5 to 9 images between its ends, and has springs of 1 eV/Å² and the improved tangent. FIRE moves it to 0.3 eV/Å or for 25 steps, and then, with its top image climbing and looser limits for the others, to 0.04 eV/Å or for 80 steps. A band that passes a resting place is split there. A top image that hasn't settled is then moved on its own, by BFGS. A hop is given up if its ends relax to other places, if over 0.12 eV/Å is left on its top image, or if an atom jumps over 2.2 Å between images. In a larger cell BFGS relaxes each form and saddle to 0.01 eV/Å or for 110 steps, with a saddle kept from moving along its unstable mode, or along its band if none is found. It counts as lost there if its fastest atom's distance to one of its 4 nearest neighbours changes by over 0.3 Å. Any band still running 120 minutes into the search is stopped, and so is any relaxation at 180 minutes.", "Fixed settings of the denser bands in PET-MAD: up to 12 hops that still have no saddle, and may decide the easiest path or the barrier that was asked for, get such bands from two starts, and keep the lower. Those have 7 to 35 images between their ends, whatever number the run has set, and springs of 5 eV/Å². FIRE moves them whole for up to 250 steps, and only then do their top images climb, by BFGS. They are given up 220 minutes into the search, and in this potential the search's other two limits on time are 180 minutes longer than usual.", "Fixed settings of DFT's correction of a hop: it takes up to 10 quasi-Newton steps, which start from the potential's force constants and move no atom over 0.2 Å. They end once the next is predicted to change the energy by under 0.02 eV, or 0.06 after the last that is allowed, and that change is added. A saddle whose first forces reach 0.15 eV/Å (rms) is also tested by a step off it, if any step is left.", "The values leave out spin–orbit coupling.", "The remaining notes are on the crystal's structure and ground state.", "Without spin–orbit coupling, a narrow gap in r²SCAN+rVV10 of a compound of Sb, Te, Hg or Tl can be too wide as well as too narrow.", "With spin–orbit coupling a gap in r²SCAN+rVV10 is usually too narrow, so it needn't be nearer the real one than the gap without."], "structure": {"cell": {"a": 4.239, "c": 20.65}, "sites": [["Cd", "3a", 0, 0, 0], ["Ga", "3a", 0, 0, 0.489], ["Sb", "3a", 0, 0, 0.8655], ["S", "3a", 0, 0, 0.3762]], "relaxed_in": "r²SCAN+rVV10", "starting_structure": "a calculated one, made by putting other elements into a structure from the Materials Project or the Crystallography Open Database and relaxing it with the learned potential PET-OMat"}, "values": {"barrier_in_all_three_directions_eV": 0.88, "hops_calculated_in_DFT": [{"between": "form A and form C", "length_Å": 0.91, "saddle_above_the_lowest_form_eV": 0.83}, {"between": "form C and form D", "atoms_move_by_Å": [3.65, 1.28], "saddle_above_the_lowest_form_eV": 0.88}], "energy_above_the_lowest_form_eV": {"form B": 0.0, "form A": 0.0}, "neighbours_of_the_atom_that_moves_farthest": {"at_the_limiting_saddle": "1 Ga at 2.18 Å and 1 Sb at 2.49 Å", "nearest_other_atom_there": "S at 2.79 Å", "nearest_Ga_there_had_they_not_moved": "1.69 Å"}, "size_correction_in_the_barrier_eV": 0.04, "by_the_learned_potential_alone": {"barrier_in_all_three_directions_eV": 1.03, "energies_along_the_limiting_hop_without_size_correction_eV": [0.23, 0.24, 0.29, 0.36, 0.43, 0.46, 0.47, 0.48, 0.49, 0.47, 0.44, 0.38, 0.33, 0.3, 0.32, 0.6, 0.91, 1.0, 0.91, 0.64, 0.48, 0.41, 0.41, 0.45, 0.48, 0.49, 0.48], "limiting_hop_bows_by_Å": 0.9}}, "ground_state": {"method": "r²SCAN+rVV10", "program": "dft", "energy_above_hull_meV_per_atom": 14, "magnetic_order": "none"}, "notes_on_the_results": {"notes": ["As the potential relaxes it, without DFT, the interstitial can rest in several forms. Form A is at (0.02, 0.43, 0.60), with 1 Sb at 2.36 Å and 1 Cd at 2.41 Å. Form B, which is as low, is at (0.12, 0.33, 0.60), with 1 Sb at 2.36 Å and 1 Cd at 2.41 Å. Form C, which is 0.22 eV higher, is at (0.01, 0.27, 0.57), with 1 Ga at 2.26 Å and 1 Sb at 2.41 Å. Form D, which is 0.47 eV higher, is a pair of S atoms 2.05 Å apart, in place of one on a site of S.", "For the lowest interstitial and the other form, DFT's energy is that of a structure which the potential relaxed and DFT didn't, since DFT's forces on it were already small. The path also needs 2 other kinds of hop, with lower saddles, which this calculation left to the potential. As the potential relaxes it, form A has equivalent places 0.6 Å apart, which the search counts as one. No saddle was sought for the step between them, so if the path needs that step, the barrier may be higher.", "In the potential, and before any correction for the cell's size, the limiting hop has a resting place on the way, 0.69 eV below the saddle.", "The interstitial and the saddle were both started with a spin, and ended with none.", "On the potential's interstitial and saddle, r²SCAN+rVV10 found forces of 0.04 eV/Å (rms). Relaxing the saddle in r²SCAN+rVV10 moved atoms by up to 0.15 Å. That took 1 step for the saddle.", "Of 40 candidate hops, the potential has a finished band for 28. The search dropped 9 of the 40 beforehand, for lying over about 5 eV halfway or for sliding to another resting place. With no correction for the cell's size, it has the limiting hop's top at 1.00 eV. The lowest hops that this calculation left to the potential are one from form A to form B, of 1.10 Å, with its top at 0.01 eV; one from form D to form D, of 2.04 Å along a, at 0.49 eV; one from form B to form D, in which 2 atoms move together, by 2.87 and 0.89 Å, at 0.49 eV. Those with no finished band include one from form C to form C, of 1.21 Å along a, whose roughly relaxed middle lies at 1.05 eV.", "The easiest path, which crosses the crystal in the ab plane, takes 0.47 eV, by a calculation that rests partly on structures which only the potential relaxed.", "In the supercell the potential has 0.56 eV for the saddle that limits its own easiest path, and on the same structures, with no atom moved, a second potential, PET-OMat, has 0.50 eV."]}, "run_times": {"this_property": ["The learned potential PET-MAD, relaxations and nudged elastic bands for an interstitial's hops, then single points of the smaller cell in PET-OMat (65 atoms, at least 28 paths, minima and saddles relaxed again with 257 atoms): 2.6 h on 16 vCPUs (Intel Xeon).", "The learned potential PET-MAD, finite-difference Hessian to precondition DFT's steps, 4 runs (65 atoms): 36 to 49 s each on 4 vCPUs (AMD EPYC), summing to 2.7 min.", "r²SCAN+rVV10 single point, 6 runs (65 atoms, 4 k-points, spin-polarised): 22 to 82 s each on 16 vCPUs, summing to 4.7 min.", "Together these used 43 vCPU-hours."]}}